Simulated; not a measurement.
{"what": "The least recoil energy that knocks MoN off a surface, as in sputtering and in the ion step of plasma atomic layer etching", "surface": "bare Mo(110), then modified (added N: 1 in the cell, or 1.2 per nm²)", "kick": "It's given to the group MoN, led by its Mo, with ligands that it shared with its neighbours, along the outward normal. All its atoms get the same velocity, whereas a real collision usually hits one. Of a recoil of the Mo alone, only 87% would be the motion of the group as a whole, so its threshold could be quite different.", "series": "Other records change the material, its ending, the modifier, its coverage, the kicked atoms or the angle.", "method": "Born–Oppenheimer molecular dynamics in plane-wave PAW DFT, with r²SCAN in VASP, a cutoff of 400 eV and no dipole correction. It has a shifted 2×2 mesh, Gaussian smearing of 0.2 eV, whose free energy it follows, and the PAW files Mo and N.", "search": "The kicked atoms are given one common velocity, and the rest start still, at 0 K. Velocity Verlet moves them on VASP's forces, with no thermostat and a time step that keeps each move under about 0.1 Å. As bonds stretch, the electrons are solved again from spin-polarised starts, and a lower state is taken. A trial near the threshold then goes back to about where that state became the lower. The energy that it still gains is added to the outward motion of the kicked atoms and their ligands. A trial ends once the leading atom has turned back, or has come clear, with whatever it carries, by 2.5 Å more than the covalent radii's sum and at least 4 Å, or by 0.8 Å less once it's over the whole slab and pulled by under 0.2 eV/Å. One that does neither in 1.6 ps or 700 steps, or that nears the slab's next image, counts as not leaving. One that is clear counts as leaving if it has energy to spare. That is its kinetic energy along the normal, less the binding that remains and the numerical drift of the total energy, of which a hot molecule, or one with atoms that weren't kicked, is charged only its rise's share. The binding comes from the slab and the fragment calculated apart, each neutral and as it stands. Kicks are tried until one that takes it off and one that doesn't lie within 6%. That assumes that a stronger kick never does less, which can fail where the atom runs into others or can take them with it. Where that seemed likely, a weaker kick was tried too.", "limits": "This is one site and one direction, and counts only the first flight. What leaves is taken to be neutral, and the electrons stay in their lowest state that was found. Their total spin is free to change, which a real flight may be too quick for, and would then cost more. There are no vibrations, which would spread the threshold, and no spin–orbit coupling, which would lower it for a heavy open-shell atom. It isn't the ion energy at which sputtering begins, since an ion passes on only part of its energy, and that has to be turned outwards.", "check_against_measurements": "Three thresholds in r²SCAN were checked against electron-beam damage. A threshold's largest part is the energy to free an atom, which was checked by 24 elements' cohesive energies, without zero-point or spin–orbit terms. In r²SCAN those are a mean of 0.36 eV (6%) off, and the differences between elements 0.51 eV (25%), of which 94% have the right sign. The three thresholds meet the marks that were set beforehand, but those differences miss theirs, of 20%, so a comparison between elemental solids is rough. Mo's own cohesive energy is 5.70 eV, 16.5% under the measured one (Kittel, 2005). Its bonds to other elements weren't checked.", "slab": "Mo₆₀N, over 84 Å². The slab was cut from the bulk crystal, with 5 atomic layers. The lowest 2 are held at the bulk's places. The modified layer is the lowest, in r²SCAN+rVV10 in our DFT code, of those that learned potentials proposed after 5,915 trial structures. A plasma leaves a layer that is less ordered, and often thicker. Its lattice is r²SCAN+rVV10's, from our DFT code. Its free atoms were relaxed in r²SCAN in VASP, to a largest force of 0.04 eV/Å.", "threshold_in_r²SCAN": {"eV": 9.08, "between_eV": [8.833, 9.319], "found": "as the middle of those two kicks, to within 2.7%", "the_Mo_leaves_just_above_it_as": "Mo"}, "the_kicked_atoms": {"about": "In r²SCAN, before the kick. Bonds are judged by distance, up to 1.25 times the covalent radii's sum, but none is counted between a compound's cations, and only one for an H on a non-metal. Bader's charges scatter by about 0.1 e between like atoms.", "kicked_mass_Da": 110.0, "depth_of_the_Mo_under_the_highest_atom_Å": 1.1, "bonds_to_the_rest_Å": {"Mo–Mo": [2.67, 2.67, 2.7, 2.7, 2.75, 2.75, 3.09, 3.14, 3.14, 3.14], "N–Mo": [1.94, 1.94, 2.52]}, "bonds_within_the_group_Å": {"Mo–N": [2.48]}, "Bader_charges_e": {"the_kicked_Mo": 0.14, "the_whole_group": -1.0, "mean_of_the_atoms_that_hold_it": {"Mo": 0.07}}}, "frozen_removal_energy": {"about": "The energy to take the kicked atoms far away with every atom frozen, theirs and the slab's, as single points on the r²SCAN structure. The slab and the free atoms are each neutral, and each the lowest that a few starting spins led to. The other methods start from r²SCAN's electronic states, and only rVV10 has long-range dispersion. Nothing relaxes, so it's more than a desorption energy.", "eV": {"r²SCAN": 12.43, "r²SCAN+rVV10": 12.91, "PBEsol": 14.29, "RPBE": 11.62}, "the_methods": "agree that it costs energy", "spread_eV": 2.66, "spread_%_of_r²SCAN's": 21.4, "moments_in_r²SCAN_μB": {"free MoN": 3, "the slab that is left": 0.0}}, "trials_in_r²SCAN": [{"kick_eV": 8.833, "outcome": "the Mo turned back", "after_fs": 290, "steps_calculated": 106, "highest_rise_of_the_group's_centre_Å": 3.69, "gained_by_changes_of_spin_state_eV": 0.03, "drift_of_the_total_energy_%_of_the_kick": 0.0}, {"kick_eV": 9.319, "outcome": "Mo leaves", "kicked_atoms_that_the_Mo_left_behind": ["N"], "after_fs": 228, "steps_calculated": 85, "highest_rise_of_the_group's_centre_Å": 4.75, "kinetic_energy_along_the_normal_eV": 0.31, "binding_that_remains_eV": 0.13, "spare_eV": 0.16, "gained_by_changes_of_spin_state_eV": 0.01, "drift_of_the_total_energy_%_of_the_kick": 0.2}, {"kick_eV": 10.62, "outcome": "Mo leaves", "kicked_atoms_that_the_Mo_left_behind": ["N"], "after_fs": 174, "steps_calculated": 68, "highest_rise_of_the_group's_centre_Å": 4.89, "kinetic_energy_along_the_normal_eV": 1.45, "binding_that_remains_eV": 0.11, "spare_eV": 1.32, "gained_by_changes_of_spin_state_eV": 0.01, "drift_of_the_total_energy_%_of_the_kick": 0.2}, {"kick_eV": 17.7, "outcome": "Mo leaves", "kicked_atoms_that_the_Mo_left_behind": ["N"], "after_fs": 108, "steps_calculated": 57, "highest_rise_of_the_group's_centre_Å": 5.05, "kinetic_energy_along_the_normal_eV": 7.52, "binding_that_remains_eV": 0.1, "spare_eV": 7.41, "gained_by_changes_of_spin_state_eV": 0.01, "drift_of_the_total_energy_%_of_the_kick": 0.1}], "the_slowest_flight_that_left": {"about": "In r²SCAN, after the kick of 9.319 eV. The rise, the kinetic energy and the pull are along the normal, for the centre of mass of the kicked atoms with any ligands that hung on them, less any that have broken away. Their moment is that within the PAW spheres, which hold only part of it.", "columns": ["fs", "rise_Å", "kinetic_energy_eV", "the_cell's_potential_energy_eV", "pull_back_eV_per_Å", "moment_μB"], "rows": [[14.29, 0.55, 7.0, 1.8, 6.3, 0.0], [28.73, 1.0, 4.52, 2.13, 3.71, 1.95], [46.93, 1.5, 4.8, 3.7, -3.14, 2.97], [63.65, 2.0, 4.86, 4.18, 3.0, 2.91], [83.3, 2.51, 2.8, 6.02, 4.59, 3.18], [114.18, 3.02, 0.88, 6.87, -0.54, 4.34], [147.86, 3.52, 0.98, 7.99, 4.37, 4.22], [201.01, 4.01, 0.44, 8.18, 4.31, 4.46], [228.41, 4.75, 0.31, 7.98, 0.17, 4.55]], "hardest_pull_eV_per_Å": 6.33, "at_a_rise_of_Å": 0.63, "as_Mo_comes_clear": {"angle_from_the_normal_deg": 31, "kinetic_energy_of_its_sideways_motion_eV": 0.11, "kinetic_energy_of_the_slab_eV": 0.93, "largest_move_of_an_atom_of_the_slab_Å": 0.29}}, "tests_of_the_method": {"The frozen removal energy in r²SCAN on a shifted 4×4 mesh": {"eV": 12.45, "difference_eV": 0.02, "difference_%": 0.2}}, "structure": {"about": "In Å, with atoms counted from 0.", "cell": [[10.428, 0.0, 0.0], [-3.792, 8.044, 0.0], [0.0, 0.0, 24.0]], "symbols": ["Mo", "Mo", "Mo", "Mo", "Mo", "Mo", "Mo", "Mo", "Mo", "Mo", "Mo", "Mo", "Mo", "Mo", "Mo", "Mo", "Mo", "Mo", "Mo", "Mo", "Mo", "Mo", "Mo", "Mo", "Mo", "Mo", "Mo", "Mo", "Mo", "Mo", "Mo", "Mo", "Mo", "Mo", "Mo", "Mo", "Mo", "Mo", "Mo", "Mo", "Mo", "Mo", "Mo", "Mo", "Mo", "Mo", "Mo", "Mo", "Mo", "Mo", "Mo", "Mo", "Mo", "Mo", "Mo", "Mo", "Mo", "Mo", "Mo", "Mo", "N"], "positions": [[-0.474, 4.692, 2.0], [0.0, 7.373, 2.0], [1.422, 0.67, 2.0], [1.896, 3.352, 2.0], [2.37, 6.033, 2.0], [4.266, 2.011, 2.0], [4.74, 4.692, 2.0], [5.214, 7.373, 2.0], [6.636, 0.67, 2.0], [7.11, 3.352, 2.0], [-2.844, 6.033, 2.0], [-0.948, 2.011, 2.0], [0.948, 5.362, 4.223], [5.214, 0.0, 4.223], [2.844, 1.341, 4.223], [3.318, 4.022, 4.223], [3.792, 6.703, 4.223], [5.688, 2.681, 4.223], [6.162, 5.362, 4.223], [0.0, 0.0, 4.223], [8.058, 1.341, 4.223], [-1.896, 4.022, 4.223], [-1.422, 6.703, 4.223], [0.474, 2.681, 4.223], [2.365, 6.039, 6.438], [6.641, 0.672, 6.456], [4.269, 2.002, 6.434], [4.735, 4.69, 6.456], [5.218, 7.367, 6.439], [7.107, 3.361, 6.433], [-2.845, 6.032, 6.455], [1.423, 0.668, 6.453], [-0.95, 2.011, 6.441], [-0.475, 4.694, 6.452], [0.001, 7.374, 6.455], [1.898, 3.351, 6.441], [3.792, 6.703, 8.687], [8.024, 1.328, 8.643], [5.688, 2.681, 8.687], [6.176, 5.368, 8.685], [-0.01, 0.007, 8.705], [-1.891, 4.01, 8.709], [-1.422, 6.703, 8.709], [2.839, 1.352, 8.709], [0.474, 2.681, 8.666], [0.958, 5.356, 8.706], [5.2, -0.006, 8.685], [3.352, 4.035, 8.643], [5.214, 7.381, 10.791], [-0.967, 1.999, 10.86], [7.116, 3.342, 10.794], [-2.824, 6.042, 10.816], [1.428, 0.655, 10.867], [-0.481, 4.71, 10.866], [-0.018, 7.363, 10.816], [4.258, 2.021, 10.792], [1.915, 3.364, 10.86], [2.37, 6.026, 10.792], [6.665, 0.682, 10.784], [4.711, 4.68, 10.784], [0.482, 2.665, 11.969]], "held_atoms": [0, 1, 2, 3, 4, 5, 6, 7, 8, 9, 10, 11, 12, 13, 14, 15, 16, 17, 18, 19, 20, 21, 22, 23], "kicked_atoms": [52, 60], "direction_of_the_kick": [0, 0, 1], "moves_of_over_0.2_Å_by_the_end_of_the_trial_at_9.319_eV": {"Mo 44": [0.03, -0.06, 0.2], "Mo 49": [0.08, -0.17, 0.19], "Mo 52": [-0.19, 0.4, 4.75], "Mo 56": [0.07, -0.21, 0.19]}}, "run_times": ["r²SCAN relaxation in VASP (61 atoms): 932 s on 32 vCPUs (Intel Xeon).", "single point in VASP (r²SCAN), 7 runs (59 to 61 atoms): 404 to 2,627 s each on 32 vCPUs (AMD EPYC, Intel Xeon).", "single points of a free atom or molecule in VASP, in several spin states (r²SCAN), 2 runs (1 to 2 atoms): 190 to 260 s each on 16 vCPUs (AMD EPYC).", "a leg of a r²SCAN trajectory in VASP, 12 runs (61 atoms): 1,943 to 6,658 s each on 32 vCPUs (AMD EPYC, Intel Xeon).", "single points in VASP (r²SCAN, r²SCAN+rVV10, PBEsol, RPBE), 2 runs (59 to 61 atoms): 328 to 338 s each on 32 vCPUs (AMD EPYC, Intel Xeon).", "single points of a free atom or molecule in VASP, in several spin states (r²SCAN, r²SCAN+rVV10, PBEsol, RPBE) (2 atoms): 332 s on 16 vCPUs (AMD EPYC).", "r²SCAN single point in VASP, with Bader's charges by critic2 (61 atoms): 345 s on 32 vCPUs (AMD EPYC)."]}